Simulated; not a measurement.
{"formula": "VCoPd6", "space_group": "P4/mmm", "property": "magnetocrystalline anisotropy and orbital moments", "method": {"name": "r²SCAN with spin–orbit coupling, in the projected form, by second variation, summed by tetrahedra", "program": "dft", "known_error": "On 20 ferromagnetic metals in our tests, given their measured structures and orders, it had the measured easy direction for 16 and the anisotropy constant within a factor of two for 10, but another order can reverse its sign. r²SCAN has no unique form for spins that can tilt. On 60 random magnets with small cells, in the DFT code but with smearing, older PAW data and coarser k-meshes, the spin–orbit part in its multicollinear form, which we trust less, differed from the projected form's by a median of 21%, and had the other sign for 6. In the projected form, second variation came within 10% of self-consistent runs for 56 of the 58 of those that had both."}, "notes": ["In the calculated order, spins are opposed in all of the Co–Co pairs at 3.86 Å and in all of the V–V pairs at 3.86 Å. The real crystal's pattern can be another.", "The anisotropy is for 0 K, and includes the dipolar energy. We haven't tested the orbital moments against measurements.", "The remaining notes are on the crystal's structure and ground state.", "r²SCAN puts the magnetic metals Cr, Fe and Co too low in energy beside many of their compounds, so one that has been made can seem unstable, most of all where that element is among its competing phases.", "r²SCAN can give a metal moments that are too large, or that the real one lacks, and can choose the wrong order."], "caution": "Some of these results are doubtful; see the notes after them.", "structure": {"cell": {"a": 3.861, "c": 7.715}, "sites": [["V", "1a", 0, 0, 0], ["Co", "1b", 0, 0, 0.5], ["Pd", "1c", 0.5, 0.5, 0], ["Pd", "1d", 0.5, 0.5, 0.5], ["Pd", "4i", 0, 0.5, 0.2472]], "relaxed_in": "r²SCAN", "starting_structure": "a calculated one from the Alexandria database"}, "values": {"anisotropy_constant_MJ_per_m3": -0.15, "anisotropy_energy_meV_per_magnetic_atom": -0.055, "easy_plane_at_right_angles_to": "c", "direction_is_clear_of_the_k_point_error": true, "orbital_moments_μB": {"spins along c": {"V": 0.022, "Co": 0.075}, "spins along a": {"V": 0.021, "Co": 0.09}}}, "ground_state": {"method": "r²SCAN", "program": "dft", "energy_above_hull_meV_per_atom": 31, "magnetic_order": "antiferromagnetic"}, "notes_on_the_results": {"notes": ["Spin–orbit coupling is added to the collinear state by second variation. In r²SCAN the spin moments within atomic spheres are V ±1.50, Co ±2.30 μB. The magnetic atoms are taken to be those of V and Co.", "The spins lie in the plane at right angles to c. Along c they cost 0.055 meV per magnetic atom more, so K = −0.154 MJ/m³, to within about 0.027 from the k-points and how they are summed.", "In meV per magnetic atom, the energy along a less that along c is made of −0.049 from spin–orbit coupling in second variation with smearing, −0.019 from removing the smearing and +0.013 from the dipolar fields between the atoms (without a sample's shape). Half the change in each element's spin–orbit energy is V +0.012, Co −0.229, Pd +0.171. That splits what two elements cause together equally between them, and would add up to the first part if second order were exact.", "Orbital moments are means over a site's atoms, projected on orthogonalised (Löwdin) atomic orbitals, in second variation, and positive where parallel to the atom's spin.", "The elements' parts nearly cancel, so second variation may be far off a self-consistent result.", "The dipolar part is summed over the spin density of the run without spin–orbit coupling. It leaves out each atom's field on itself, taking an atom to be all the points that lie nearest to it.", "In its projected form, r²SCAN sees the spin density only along the direction that is being tested, so a tilt of the spins away from that direction has no exchange field.", "The finest k-mesh has 1,960 points. The directions' energies are summed on it by tetrahedra, which have no smearing but converge more slowly with the k-mesh. The density, the spin and orbital moments and the elements' shares have a Gaussian smearing of 0.1 eV. The PAW data and the cutoff, of 561 eV, are the defaults of the DFT code."]}, "run_times": {"this_property": ["r²SCAN single point (16 atoms, 245 k-points, spin-polarised): 26 s on 8 vCPUs (Intel Xeon).", "NumPy and SciPy, dipolar sum over the spin density: 7 s on 8 vCPUs (Intel Xeon).", "r²SCAN single point with force-theorem magnetic anisotropy, continued from the converged state (16 atoms, 245 k-points, 1,960-point k-mesh for the non-self-consistent bands, spin-polarised): 4.5 min on 8 vCPUs (Intel Xeon).", "Together these used 40 vCPU-minutes."]}}